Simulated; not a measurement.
{"title": "A matched pair for the selective deposition of HfO₂: HfCl₄, with HBpin as the inhibitor, on W(110) and on SiO₂", "precursor": "HfCl₄ [hafnium tetrachloride]", "inhibitor": "HBpin [pinacolborane]", "series": ["Selective deposition: HfCl₄ [hafnium tetrachloride], after each inhibitor, on two surfaces. The first is bare W(110), and the second is amorphous SiO₂ with 4.1 OH per nm²"], "method": "Plane-wave PAW DFT, on periodic slabs. Learned potentials quenched any glass and proposed the poses and paths, and r²SCAN+rVV10 refined the lowest, so it gives the structures, bond lengths and charges. The other functionals' energies are single points on those structures, with hybrids only where the slab has a gap. A lower pose or path may exist, and only a few sorts of first reaction were searched. On a layer those were up to three sorts at what is left of the surface, and one attack on the inhibitor.", "known_errors": "Such calculations failed our test of whether they predict a measured selectivity. A kinetic rule, which we fixed beforehand, turned their energies into a call of growth on one surface, on the other, or with no selectivity. It was right for 22 of 50 published cases (44%), where always saying “no selectivity” is right for 25. Of the 25 selective cases it got 6 and had 3 backwards, and it called 9 of the other 25 selective. Where all the functionals agreed it was right for 19 of 38. On 24 further cases it got 11, as does that same guess. This tests the slabs, the energies and that rule together, and says nothing of any one energy's accuracy. The simpler comparisons of rates that are given here weren't tested themselves, and neither they nor the methods' agreement should be read as a forecast of whether or where a film grows. Each surface is one small, ideal patch, which is taken to stay as it is. A rate is that of the most reactive site that was found, however scarce, so a face with few such sites can seem as reactive as one with many. Steps, grain boundaries, dirt, later reactions, the precursor's decomposition in the gas and the growth of nuclei are left out, so a ratio of first steps' rates isn't a film's selectivity. This method's transition states missed our check against measurements: r²SCAN+rVV10 put 18 of 19, mostly of small molecules on silicon and metals, lower against the gas than experiments do, and was off by 0.38 eV on average (76% of their mean size, or 3.7 decades in a rate at 250 °C), and rev-vdW-DF2 by 0.30 eV (59%). A second check judged r²SCAN+rVV10's mean errors by pass marks that we fixed beforehand. Its measurements are mostly of small molecules, and its desorptions mostly of weakly bound ones, near 200 K. The 55 free-energy barriers to desorption from metals were 22% off, mostly too high, which passes, but is no better than guessing one value for all (rev-vdW-DF2 was 30% off, mostly too low, and misses). Without Au and Ag r²SCAN+rVV10's error is 32%, which would miss. The 31 on bare oxides and graphite were 18% off, which passes (rev-vdW-DF2 was 29% off, and misses). The 20 prefactors of desorption were 1.5 decades off, mostly too high, which only just passes, but is no better than guessing one value for all. The 16 free-energy barriers to a first reaction on metals were 26% off, mostly too low, which misses (rev-vdW-DF2 was 26% off, mostly too low, and misses). The 14 free-energy barriers to a layer's decomposition on metals were 51% off, mostly too high, which misses, and is no better than guessing one value for all (rev-vdW-DF2 was 50% off, and misses). The worst was four times too high, in a perfect layer that left its fragments no free site, and 3 more layers gave no value. The 10 chances that a precursor reacts at a collision were 4.2 decades off, too high in 8, which misses, and is no better than guessing one value for all (rev-vdW-DF2 was 4.0 decades off, too high in 8, and misses). About half of those references are our estimates from the dose that saturates a face, whereas the calculation is for its best site. The 12 chances that H₂ or CH₄ reacts at a collision with a metal were 1.6 decades off, too high in 12, which passes (rev-vdW-DF2 was 1.0 decades off, too high in 10, and passes). The 43 full layers' densities were 27% off, which misses. On metals the outcome was right for 42 of 43 molecules that react on heating, and 18 of 27 that leave whole, which misses. Another 5 of its slowest cases hadn't ended. No rate was checked for a precursor of Mo, Ru or Hf, on a native oxide, or for any precursor on a layer. The SiO₂ slab isn't in its lowest form. The values here count from the slab as it was prepared, unless they say otherwise.", "definitions": "Energies are electronic ones, in eV, with no zero-point term. A binding energy, a top and a reaction energy count from the surface and the molecule apart, and are negative where they lie lower. A reaction's top is its highest saddle, or what stands in for one, and its products may lie higher still. Its barrier is that top above the whole molecule's bound state, as it's given. No barrier was searched between that state and the gas or a path's start, so the desorption barrier is taken as the binding's size. A reaction's values are those of the site where its path was followed, and its product may lie lower at another. A table of the fastest reaction's rates takes each method's own fastest at each temperature. But on a layer each reaction's way in from the gas was followed too, and gives the top where it's the harder step. A layer's loss counts from the intact layer, with any co-reactant apart. It's that of one of the better-held molecules, so a weaker one may go sooner, and the last ones later. A method that has no value for it is given r²SCAN+rVV10's in the fates. Those and the uptakes are a freshly dosed layer's, before any co-reactant. A star marks what is bound to the surface, and ·H a molecule or ligand that has taken up a hydrogen.", "rates": {"about": "Rates are by transition-state theory, from each named method's energies on r²SCAN+rVV10's structures, with a value for each temperature. The spread is the range of the methods' logarithms. rev-vdW-DF2 and optB88-vdW are close kin, so their agreement shows little. Gases are ideal, with their translation, rigid rotation, symmetry number and spin. Calculated vibrations are r²SCAN+rVV10's harmonic ones, of the whole molecule and of the surface's light atoms that it engages. A small imaginary one counts as real, and any under 50 cm⁻¹ is raised to that. Vibrations from the clean face are r²SCAN+rVV10's harmonic ones for the same sort of state without the inhibitor, so they leave out any entropy that crowding takes. Estimated vibrations come from a rule of ours, which turns a gas's rigid motions into soft vibrations and is fitted to calculated ones, so their prefactors are only typical ones. On 919 calculated states, most of them outside that fit, it misses the free energy's thermal part by 12% on average (about 13-fold in a rate at 280 °C), and by far more with bulky ligands, so it's shifted to match a like calculated state where there is one. Every site is taken to cover 0.2 nm², to match the calculated one, to ignore its neighbours and to trap each molecule that strikes it while it's empty. Desorption follows from that by detailed balance. “At once” marks a constant over kT/h, about 10¹³ s⁻¹, where this theory fails and no spread is given. A reaction's rate is how fast an unreacted site is converted for good, if that were its only reaction. A product can fall back until its by-product leaves, or until a further step uses it up, which is assumed to take a second. Only the time that a site spends unreacted is counted, so a rate can exceed that step's. A layer's group that leaves as a molecule counts as lost only once it's in the gas. An H atom that splits off an arriving molecule on a metal is assumed not to return. The rate includes the wait for a molecule, so it can't exceed the collisions, and methods that all reach that limit may still differ on the barrier. Tunnelling, other conformers and a weakly bound molecule's free gliding are left out, so the spread isn't the whole error. These are single steps on an ideal face, and not rates of growth.", "celsius": [150, 250, 350], "pressures_Pa": {"precursor": 10, "inhibitor": 100}}, "surfaces": {"W(110)": {"is": "bare W(110)", "work_function_eV": {"r²SCAN+rVV10": 4.99}}, "SiO₂": {"is": "amorphous SiO₂ with 4.1 OH per nm²", "note": "This is one patch of 1.5 nm² of one glass, whose sites differ from each other and from other patches'. It has strained small rings, and hollows about 5 Å deep.", "slab's_band_edges_from_the_vacuum_eV": {"r²SCAN+rVV10": {"highest_filled": -8.15, "lowest_empty": -1.93}, "HSE06-D3(BJ)": {"highest_filled": -9.09, "lowest_empty": -1.75}}}}, "precursor_on_the_clean_surfaces": {"W(110)": {"cell": "1.13 nm², 64 atoms before the gas, 3×3 k-points and 510 eV", "whole_molecule": {"held_by": "4 bonds between its Hf and the face's W and 3 bonds between its Cl and the face's W", "shortest_distances_Å": {"its Hf to the face's W": 2.76, "its Cl to the face's W": 2.51}, "its_most_stretched_bond": "Hf–Cl, by 10%", "bader_charge_of_the_bound_molecule_e": -0.65, "binding_energy_eV": {"r²SCAN+rVV10": -3.09, "rev-vdW-DF2": -2.74, "optB88-vdW": -2.7, "spread": "0.39 eV (13%)"}, "vibrations": "calculated", "desorption": {"log10_prefactor_per_second_at_250_C": 17.4, "log10_rate_constant_per_second": {"r²SCAN+rVV10": [-18.1, -11.3, -6.7], "rev-vdW-DF2": [-14.0, -8.0, -3.9], "optB88-vdW": [-13.5, -7.6, -3.6], "spread": [4.6, 3.7, 3.1]}}}, "fastest_reaction_by_r²SCAN+rVV10_at_250_C": {"equation": "HfCl₄ → HfCl₃* + Cl*", "doubts": ["Some of these results are doubtful; see the notes after them."], "sort": "scission of its Hf–Cl bond", "lengths_at_its_top_Å": {"Hf–Cl, parting": 3.27}, "bader_charge_of_the_gas's_atoms_at_its_end_e": -1.16, "reaction_energy_eV": {"rev-vdW-DF2": -2.66, "optB88-vdW": -2.48}, "vibrations": "calculated", "log10_prefactor_per_second_at_250_C": 12.2, "notes_on_the_results": {"doubts": ["By r²SCAN+rVV10 at 250 °C its product mostly falls back, so its rate rests on the assumed further step, and would be higher if that is quicker, as when its parts move apart on the metal or one of them desorbs."]}}}, "SiO₂": {"cell": "1.45 nm², 101 atoms before the gas, 1×1 k-points and 540 eV", "whole_molecule": {"held_by": "2 bonds between its Hf and the face's O and 2 hydrogen bonds between its Cl and the face's H", "shortest_distances_Å": {"its Hf to the face's O": 2.32, "its Cl to the face's H": 2.36}, "its_most_stretched_bond": "Hf–Cl, by 6%", "bader_charge_of_the_bound_molecule_e": -0.04, "binding_energy_eV": {"r²SCAN+rVV10": -1.32, "rev-vdW-DF2": -1.03, "optB88-vdW": -1.28, "HSE06-D3(BJ)": -1.36, "ωB97M-V": -1.44, "spread": "0.41 eV (31%)"}, "vibrations": "calculated", "desorption": {"log10_prefactor_per_second_at_250_C": 17.4, "log10_rate_constant_per_second": {"r²SCAN+rVV10": [3.0, 5.7, 7.6], "rev-vdW-DF2": [6.4, 8.5, 9.9], "optB88-vdW": [3.5, 6.2, 8.0], "HSE06-D3(BJ)": [2.5, 5.4, 7.3], "ωB97M-V": [1.6, 4.6, 6.7], "spread": [4.8, 3.9, 3.2]}}}, "fastest_reaction_by_r²SCAN+rVV10_at_250_C": {"equation": "O–H* + HfCl₄ → O–HfCl₃* + HCl", "sort": "exchange of its Cl with the face's O–H", "lengths_at_its_top_Å": {"O–H, parting": 1.39, "H–Cl, forming": 1.43, "Hf–O, forming": 2.1}, "reaction_energy_with_the_by_product_in_the_gas_eV": {"r²SCAN+rVV10": -0.56, "rev-vdW-DF2": -0.43, "optB88-vdW": -0.59, "HSE06-D3(BJ)": -0.66, "ωB97M-V": -0.67, "spread": "0.24 eV (43%)"}, "desorption_barrier_of_the_by_product_eV": {"r²SCAN+rVV10": 0.5, "rev-vdW-DF2": 0.4, "optB88-vdW": 0.49, "HSE06-D3(BJ)": 0.43, "ωB97M-V": 0.49, "spread": "0.10 eV (20%)"}, "vibrations": "calculated", "log10_prefactor_per_second_at_250_C": 12.5}}}, "inhibitor_on_the_clean_surfaces": {"W(110)": {"cell": "1.13 nm², 64 atoms before the gas, 3×3 k-points and 540 eV", "whole_molecule": {"held_by": "2 bonds between its B and the face's W, 1 bond between its H and the face's W and 2 bonds between its O and the face's W", "shortest_distances_Å": {"its B to the face's W": 2.29, "its H to the face's W": 1.81, "its O to the face's W": 2.24}, "its_most_stretched_bond": "B–H, by 18%", "bader_charge_of_the_bound_molecule_e": -0.73, "binding_energy_eV": {"r²SCAN+rVV10": -2.27, "rev-vdW-DF2": -1.85, "optB88-vdW": -1.8, "spread": "0.47 eV (21%)"}, "vibrations": "calculated", "desorption": {"log10_prefactor_per_second_at_250_C": 17.7, "log10_rate_constant_per_second": {"r²SCAN+rVV10": [-9.3, -4.1, -0.6], "rev-vdW-DF2": [-4.3, 0.0, 2.8], "optB88-vdW": [-3.7, 0.4, 3.2], "spread": [5.6, 4.5, 3.8]}}}, "fastest_reaction_by_r²SCAN+rVV10_at_250_C": {"equation": "HBpin → B(pin)* + H*", "doubts": ["Some of these results are doubtful; see the notes after them."], "sort": "scission of its B–H bond", "lengths_at_its_top_Å": {"B–H, parting": 1.74}, "bader_charge_of_the_gas's_atoms_at_its_end_e": -1.03, "reaction_energy_eV": {"r²SCAN+rVV10": -2.46, "rev-vdW-DF2": -2.02, "optB88-vdW": -1.98, "spread": "0.48 eV (20%)"}, "vibrations": "calculated", "log10_prefactor_per_second_at_250_C": 13.4, "notes_on_the_results": {"doubts": ["By r²SCAN+rVV10 at 250 °C its H could return within a second, so its rate holds only if that H is carried off."]}}, "other_reactions": [{"equation": "HBpin → C₆H₁₂BO₂* + H*, by C–H scission", "r²SCAN+rVV10": {"reaction_energy_eV": -2.73}}]}, "SiO₂": {"cell": "1.45 nm², 101 atoms before the gas, 1×1 k-points and 540 eV", "whole_molecule": {"held_by": "2 hydrogen bonds between its O and the face's H", "shortest_distances_Å": {"its O to the face's H": 1.84}, "bader_charge_of_the_bound_molecule_e": 0.05, "binding_energy_eV": {"r²SCAN+rVV10": -1.01, "rev-vdW-DF2": -0.98, "optB88-vdW": -1.21, "HSE06-D3(BJ)": -1.07, "ωB97M-V": -1.03, "spread": "0.23 eV (23%)"}, "vibrations": "calculated", "desorption": {"log10_prefactor_per_second_at_250_C": 17.3, "log10_rate_constant_per_second": {"r²SCAN+rVV10": [6.5, 8.6, 10.0], "rev-vdW-DF2": [6.8, 8.9, 10.2], "optB88-vdW": [4.1, 6.7, 8.3], "HSE06-D3(BJ)": [5.8, 8.0, 9.5], "ωB97M-V": [6.2, 8.4, 9.8], "spread": [2.7, 2.2, 1.9]}}}, "fastest_reaction_by_r²SCAN+rVV10_at_250_C": {"equation": "O–H* + HBpin → O–B(pin)* + H₂", "sort": "exchange of its H with the face's O–H", "lengths_at_its_top_Å": {"O–H, parting": 1.15, "B–H, parting": 1.35, "H–H, forming": 1.06, "B–O, forming": 1.48}, "reaction_energy_with_the_by_product_in_the_gas_eV": {"r²SCAN+rVV10": -0.94, "rev-vdW-DF2": -0.84, "optB88-vdW": -0.98, "HSE06-D3(BJ)": -0.86, "ωB97M-V": -0.91, "spread": "0.14 eV (15%)"}, "desorption_barrier_of_the_by_product_eV": {"r²SCAN+rVV10": 0.06, "rev-vdW-DF2": 0.07, "optB88-vdW": 0.09, "HSE06-D3(BJ)": 0.09, "ωB97M-V": 0.08, "spread": "0.03 eV"}, "vibrations": "calculated", "log10_prefactor_per_second_at_250_C": 11.2}}}, "inhibitor_layers": {"W(110)": {"form": "a layer of BC₆H₁₂O₂ from HBpin, held by B–W and O–W bonds (HBpin → BC₆H₁₂O₂* + ½ H₂)", "doubts": ["Some of these results are doubtful; see the notes after them."], "molecules_in_the_cell": 4, "molecules_per_nm2": 2.7, "height_Å": 6.0, "bonds_to_the_face": {"B–W": {"for_each_molecule": 1.5, "mean_Å": 2.39}, "O–W": {"for_each_molecule": 1.2, "mean_Å": 2.28}}, "share_of_the_face_hidden_from_above": 0.93, "widest_opening_from_above_Å": 1.4, "widest_opening_with_one_missing_Å": 4.6, "energy_of_adding_the_first_eV": {"r²SCAN+rVV10": -1.47, "rev-vdW-DF2": -1.23, "optB88-vdW": -1.24, "spread": "0.24 eV (16%)"}, "notes_on_the_results": {"doubts": ["The program warned of the cell with 5 molecules (density in vacuum)."]}}, "SiO₂": {"form": "a layer of BC₆H₁₂O₂ from HBpin, held by B–O bonds, in place of some of the face's H (HBpin + H* → BC₆H₁₂O₂* + H₂)", "doubts": ["Some of these results are doubtful; see the notes after them."], "molecules_in_the_cell": 4, "molecules_per_nm2": 2.8, "height_Å": 4.7, "bonds_to_the_face": {"B–O": {"for_each_molecule": 1.0, "mean_Å": 1.36}}, "share_of_the_face_hidden_from_above": 0.91, "widest_opening_from_above_Å": 1.2, "widest_opening_with_one_missing_Å": 4.7, "face's_protons_left_in_the_cell": {"O–H": 2}, "energy_of_adding_the_first_eV": {"r²SCAN+rVV10": -1.79, "rev-vdW-DF2": -1.7, "optB88-vdW": -1.96, "HSE06-D3(BJ)": -1.77, "ωB97M-V": -1.78, "spread": "0.26 eV (15%)"}, "loss_by_heat": {"equation": "C₆H₁₂BO₃* + H* → C₆H₁₃BO₃", "doubts": ["Some of these results are doubtful; see the notes after them."], "reaction_energy_with_the_by_product_in_the_gas_eV": {"r²SCAN+rVV10": 2.33, "rev-vdW-DF2": 1.97, "optB88-vdW": 2.36, "HSE06-D3(BJ)": 2.25, "ωB97M-V": 2.39, "spread": "0.42 eV (18%)"}, "vibrations": "calculated and estimated", "log10_rate_per_molecule_per_second": {"r²SCAN+rVV10": [-9.8, -5.4, -2.3], "rev-vdW-DF2": [-7.5, -3.5, -0.8], "optB88-vdW": [-8.7, -4.4, -1.6], "HSE06-D3(BJ)": [-9.6, -5.2, -2.2], "ωB97M-V": [-10.2, -5.7, -2.6], "spread": [2.7, 2.2, 1.8]}, "notes_on_the_results": {"doubts": ["Its top has no imaginary vibration among the atoms that were moved, so it's very flat, or needs more of the face to move.", "The step C₆H₁₂BO₃* + H* → C₆H₁₃BO₃ uses up a cell's 2 remaining acidic H, so by itself it can take at most 2 of its 4 molecules, and only thins the layer.", "The layer is crowded, in that its weakest molecule gains up to 0.8 eV less than a lone one in r²SCAN+rVV10. Any one molecule's loss can relieve that, so a fast loss may only thin the layer."]}}, "notes_on_the_results": {"doubts": ["By r²SCAN+rVV10 this form wouldn't be taken up in 100 s at 100 Pa and then stay for a second, between 100 and 300 °C, so the layer may not form.", "Its first molecule's energy is -1.79 eV in r²SCAN+rVV10, where the separate calculation of its reactions on the clean face gave -0.94, at another site or in another pose or cell."]}}}, "precursor_on_a_full_layer": {"W(110)": {"cell": "1.48 nm², with 168 atoms in the slab and its layer, 2×2 k-points and a cutoff of 540 eV", "doubts": ["Some of these results are doubtful; see the notes after them."], "whole_molecule": {"held_by": "no bond or hydrogen bond, going by distances", "shortest_distances_Å": {"its Cl to an inhibitor's H": 2.93}, "height_of_its_Hf_above_the_undisturbed_layer's_highest_heavy_atom_Å": 2.4, "bader_charge_of_the_bound_molecule_e": -0.08, "binding_energy_eV": {"r²SCAN+rVV10": -0.44, "rev-vdW-DF2": -0.39, "optB88-vdW": -0.58, "spread": "0.19 eV (43%)"}, "vibrations": "estimated", "desorption": {"log10_rate_constant_per_second": {"r²SCAN+rVV10": [12.6, "at once", "at once"], "rev-vdW-DF2": ["at once", "at once", "at once"], "optB88-vdW": [10.9, 12.0, 12.7]}}}, "notes_on_the_results": {"doubts": ["The whole precursor also has a lower state between the inhibitors. In r²SCAN+rVV10 it lies at -1.21 eV from the gas, and a held structure on that way in at +1.55. The rates don't wait in it, and so may be too high where it's cool."]}}, "SiO₂": "It wasn't calculated, since this layer isn't shown to stay at any of these temperatures, by any of the methods."}, "precursor_on_a_layer_with_one_molecule_missing": {"W(110)": {"cell": "1.48 nm², with 147 atoms in the slab and its layer, 2×2 k-points and a cutoff of 540 eV", "doubts": ["Some of these results are doubtful; see the notes after them."], "not_searched": ["No further reaction was searched, since in the learned potential the precursor reacts freely with the face itself."], "whole_molecule": {"held_by": "bonding of its Hf to the face's W and bonding of its Cl to the face's W", "shortest_distances_Å": {"its Cl to the face's W": 2.49, "its Hf to the face's W": 2.68}, "height_of_its_Hf_above_the_undisturbed_layer's_highest_heavy_atom_Å": -3.0, "bader_charge_of_the_bound_molecule_e": -0.79, "binding_energy_eV": {"rev-vdW-DF2": -2.7, "optB88-vdW": -2.8}, "vibrations": "estimated", "desorption": {"log10_prefactor_per_second_at_250_C": 18.3, "log10_rate_constant_per_second": {"r²SCAN+rVV10": [-17.4, -10.6, -5.9], "rev-vdW-DF2": [-13.1, -7.1, -3.0], "optB88-vdW": [-14.3, -8.1, -3.9], "spread": [4.3, 3.5, 2.9]}}}, "fastest_reaction_by_r²SCAN+rVV10_at_250_C": {"equation": "HfCl₄ → its products* (Hf–Cl parted)", "doubts": ["Some of these results are doubtful; see the notes after them."], "sort": "the reaction of a pose as DFT relaxed it", "reaction_energy_eV": {"r²SCAN+rVV10": -2.88, "rev-vdW-DF2": -2.51, "optB88-vdW": -2.55, "spread": "0.37 eV (13%)"}, "vibrations": "estimated", "notes_on_the_results": {"doubts": ["No barrier was found on the path to its product. By r²SCAN+rVV10 at 250 °C its product mostly falls back, so its rate rests on the assumed further step, and would be higher if that is quicker.", "That nothing hinders its way from the gas is the learned potential's finding alone."]}}, "other_reactions": [{"equation": "HfCl₄ → HfCl₃* + Cl*", "doubts": ["Some of these results are doubtful; see the notes after them."], "r²SCAN+rVV10": {"reaction_energy_eV": -2.87}, "notes_on_the_results": {"doubts": ["At 250 °C its product mostly falls back.", "The search moved inhibitors by up to 1.6 Å across the face, and the energies include that. No barrier to those moves was calculated, so the layer may block more than this shows."]}}], "notes_on_the_results": {"doubts": ["The search moved inhibitors by up to 1.6 Å across the face, and the energies include that. No barrier to those moves was calculated, so the layer may block more than this shows."]}}, "SiO₂": "It wasn't calculated, since this layer isn't shown to stay at any of these temperatures, by any of the methods."}, "comparison": {"about": "These are calculated steps on ideal slabs, and no forecast of whether or where a film grows, even where the methods agree. A rule that we built on such steps called 22 of 50 published cases of selective deposition rightly (44%), where always saying “no selectivity” gets 25. What follows comes from the same states as the rates above. The precursor's uptake is how often an empty site gains it for at least a second. Where the bound molecule stays that long, every collision is assumed to count, less any that a calculated saddle before that state turns back. Otherwise it's the collisions times the chance of its likeliest reaction that leaves its central atom there. It has a range where a product can fall back or carry that atom off, or where the whole molecule, if it ignored its neighbours, would fill most sites but leaves within a second, as the further step that uses that state up takes a second or no time. Where r²SCAN+rVV10 has a by-product leave within that second, its calculated exit is the further step, and gives no range. By our own criterion the inhibitor stays where a lone molecule takes the layer's form within 100 s at 100 Pa, and then can't return to the gas within a second. A form that loses an H to a metal, or an acidic one to a bare metallic nitride's N or a metal's adsorbed O (whose hop to the metal is assumed), stays instead unless it's over 0.2 eV uphill in free energy, with that H adsorbed or gone as H₂ at 0.1 Pa, and always where we lack the H's energy. The layer is then taken to be complete, unless heat removes one of its molecules, or takes one over the top of a scission on a metal (other than a β hydrogen's), within a second, which may only thin it, and the precursor then has no rate. Nor has it where a form that wouldn't last crosses such a top, or loses one of two fragments other than H, sooner than it returns to the gas. Otherwise, where no form stays the surface is taken to be clean, though a few molecules may still break there, and where only another form does, whose layer wasn't calculated, the precursor has no rate. A layer is full by our own cut-off on what a further molecule gains, and a missing molecule's site is as it was before the inhibitor came. Further bonds, cross-links and reactions of a molecule's leftover ligands are left out, and only a few sorts of loss were searched. A form that has given off a by-product is assumed not to return, though on a hydroxylated oxide it might, by taking a neighbouring OH's proton.", "the_inhibitor's_fate": {"W(110)": {"note": "These leave out its decomposition, which has no calculated rate.", "r²SCAN+rVV10": ["stays unless it decomposes", "stays unless it decomposes", "stays unless it decomposes"], "rev-vdW-DF2": ["stays unless it decomposes", "stays unless it decomposes", "stays unless it decomposes"], "optB88-vdW": ["stays unless it decomposes", "stays unless it decomposes", "stays unless it decomposes"]}, "SiO₂": {"r²SCAN+rVV10": ["doesn't stay by the paths that were found", "doesn't stay by the paths that were found", "doesn't stay by the paths that were found"], "rev-vdW-DF2": ["doesn't stay by the paths that were found", "doesn't stay by the paths that were found", "doesn't stay by the paths that were found"], "optB88-vdW": ["doesn't stay by the paths that were found", "doesn't stay by the paths that were found", "doesn't stay by the paths that were found"], "HSE06-D3(BJ)": ["doesn't stay by the paths that were found", "doesn't stay by the paths that were found", "doesn't stay by the paths that were found"], "ωB97M-V": ["doesn't stay by the paths that were found", "doesn't stay by the paths that were found", "doesn't stay by the paths that were found"]}}, "log10_of_the_precursor's_uptake_on_W(110)_over_that_on_SiO₂": {"without the inhibitor": {"r²SCAN+rVV10": [0.0, 0.0, 0.0], "rev-vdW-DF2": [0.1, 0.4, 1.0], "optB88-vdW": [0.0, 0.0, 0.1], "spread": [0.1, 0.4, 1.0]}}, "at_250_C": {"the inhibitor": "By r²SCAN+rVV10, on W(110) the inhibitor stays unless it decomposes, and on SiO₂ it doesn't stay by the paths that were found. On W(110) no rate is given for the layer's loss by heat or H₂O. On SiO₂ the inhibitor would react in about 10^2.5 s, so a longer dose or a slightly lower barrier would leave some of it. ", "without the inhibitor": "By r²SCAN+rVV10, on W(110) the precursor binds by 3.1 eV and stays, and is assumed to be taken up at every collision, which is an upper limit, as any barrier on its way in is left out. On SiO₂ the precursor is taken up by reacting (O–H* + HfCl₄ → O–HfCl₃* + HCl), at about 10^4 s⁻¹. Its calculated uptake is within tenfold on the two by all 3 methods. It's over 1 s⁻¹ on both by all 3 methods."}}}